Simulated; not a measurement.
{"series": "Scattering at the faces of Ru (hcp), with about 4 O atoms on each nm², laid at random and annealed", "what_changes": "the face", "about": "These values are gathered from the members' own records, and the series may have further members that aren't given here. A pair of members is compared in the methods that have both. The methods disagree on it if two put it in opposite orders, each by more than any stated margin, and it's otherwise too close to tell if one is within that margin. Signs are counted likewise. A percentage is null where the mean size is within the margin. Agreement between methods doesn't show that they're right.", "quantities": [{"quantity": "drift_lost", "methods_and_checks": ["Plane-wave PAW DFT in the DFT code gave the probabilities with which the face reflects each Bloch state at the Fermi level of a half-infinite crystal into each other one. Boltzmann's equation then gave what that costs a current along the face, with the crystal's own band velocities and one mean free path for all states. Nothing is fitted. Structures were relaxed in r²SCAN (with rVV10 under a sheet), in cells about 1 nm wide, but for steps and ordered layers. A learned potential first relaxed any defects and roughness, and annealed or melted any cover that was laid at random, which may have ordered. All methods share those structures. Faces and their endings were chosen by their geometry, and not by their energies. drift_lost is 0 for a face that keeps every electron's velocity along it, and 1 for a diffuse one, and it passes 1 where electrons are turned back. One minus it is the specularity that gives a thick film the same resistivity under Fuchs' boundary condition on this crystal's own Fermi surface. That isn't the one that the free-electron formula would fit, nor the share that keeps its wavevector. The added resistivity times the thickness is for one such face on a film that is much thicker than the mean free path, and doesn't depend on that path. Both are means over the current's directions in the face, unless one is named. A point defect's cross-section is the rise in drift_lost over the flat bare face's, times the area for each defect. The atoms are frozen. Left out are roughness on scales beyond the cell, any conduction by surface states or by a covering layer itself, collisions while an electron lingers at the face, and a thin film's own quantised bands. This method missed its lab check. The main method differed from 14 measured rises in resistivity of thin single-crystal films, of 6 elemental metals, by a factor of 1.8 on average (all too low), with a guessed roughness or cover and the other face diffuse. In the one magnet it was over fourfold too low. It differed from 12 measured effects of covering or roughening a face by a factor of 2.0 on average, and on differences between one metal's covers did hardly better than predicting none. Nearly all of those measurements are from one laboratory. No compound has a firm check. Earlier calculations of scattering at faces missed too. For adsorbates in eight small cells, a cutoff of 570 eV, a thicker slab and a denser self-consistent mesh each moved drift_lost by at most 1.5%, four times the summed k-points by at most 3% (but one bare face's by 7%), and a deeper and finer relaxation by at most 6%. Cells 1.5 times as wide moved it by at most 3% for four rough faces and by +13% for an oxidised one, and raised four lone adsorbates' cross-sections by 0 to 23%. A smearing of 0.2 eV can itself change a face's reflections. Quantum wave packets, in tight-binding models fitted to DFT, were run on wide unrelaxed films 4 to 10 nm thick, with a lifetime of 15 fs. Their rise over the bulk's resistivity was the following multiple of this model's for the same finite film: 1.07 to 1.4 for rough Cu(111) and Cu(100), 1.4 to 1.6 for rough Rh(111), 1.6 to 2.4 for rough Mo(100), 0.8 to 0.9 for flat Cu(111), 1.2 to 1.3 for flat Rh(111), and 1.6 to 1.9 for flat Mo(100). On flat Cu(100) they gave a rise of 2 to 4%, where this model gives under 0.5%."], "members": [{"member": "Ru(0001)", "note": "The two samples have the same energy within 5 meV, and are probably one ordered structure, so their mean isn't one over disorder.", "r²SCAN": 0.686, "PBEsol": 0.688, "LAK": 0.677}, {"member": "Ru(10-10), ending in Ru that lies 0.78 Å above the next layer", "r²SCAN": 0.832, "PBEsol": 0.831, "LAK": 0.833}, {"member": "Ru(11-20)", "note": "Its two samples' drift_lost differs by 0.06.", "r²SCAN": 0.726, "PBEsol": 0.709, "LAK": 0.743}], "agreement": {"margin": 0.02, "all methods": {"on_each_member's_sign": {"agree": 3, "disagree": 0}, "on_each_pair's_order": {"agree": 3, "disagree": 0}}, "PBEsol against r²SCAN": {"on_each_member's_sign": {"agree": 3, "disagree": 0}, "on_each_pair's_order": {"agree": 3, "disagree": 0}, "mean_difference": -0.00533, "mean_absolute_difference_as_percent_of_the_mean_size": 0.9, "mean_absolute_difference_in_changes_between_members_as_percent_of_their_mean_size": 13.0}, "LAK against r²SCAN": {"on_each_member's_sign": {"agree": 3, "disagree": 0}, "on_each_pair's_order": {"agree": 3, "disagree": 0}, "mean_difference": 0.003, "mean_absolute_difference_as_percent_of_the_mean_size": 1.2, "mean_absolute_difference_in_changes_between_members_as_percent_of_their_mean_size": 17.8}}}, {"quantity": "one face's added resistivity times the film's thickness, in µΩ cm nm", "methods_and_checks": ["Plane-wave PAW DFT in the DFT code gave the probabilities with which the face reflects each Bloch state at the Fermi level of a half-infinite crystal into each other one. Boltzmann's equation then gave what that costs a current along the face, with the crystal's own band velocities and one mean free path for all states. Nothing is fitted. Structures were relaxed in r²SCAN (with rVV10 under a sheet), in cells about 1 nm wide, but for steps and ordered layers. A learned potential first relaxed any defects and roughness, and annealed or melted any cover that was laid at random, which may have ordered. All methods share those structures. Faces and their endings were chosen by their geometry, and not by their energies. drift_lost is 0 for a face that keeps every electron's velocity along it, and 1 for a diffuse one, and it passes 1 where electrons are turned back. One minus it is the specularity that gives a thick film the same resistivity under Fuchs' boundary condition on this crystal's own Fermi surface. That isn't the one that the free-electron formula would fit, nor the share that keeps its wavevector. The added resistivity times the thickness is for one such face on a film that is much thicker than the mean free path, and doesn't depend on that path. Both are means over the current's directions in the face, unless one is named. A point defect's cross-section is the rise in drift_lost over the flat bare face's, times the area for each defect. The atoms are frozen. Left out are roughness on scales beyond the cell, any conduction by surface states or by a covering layer itself, collisions while an electron lingers at the face, and a thin film's own quantised bands. This method missed its lab check. The main method differed from 14 measured rises in resistivity of thin single-crystal films, of 6 elemental metals, by a factor of 1.8 on average (all too low), with a guessed roughness or cover and the other face diffuse. In the one magnet it was over fourfold too low. It differed from 12 measured effects of covering or roughening a face by a factor of 2.0 on average, and on differences between one metal's covers did hardly better than predicting none. Nearly all of those measurements are from one laboratory. No compound has a firm check. Earlier calculations of scattering at faces missed too. For adsorbates in eight small cells, a cutoff of 570 eV, a thicker slab and a denser self-consistent mesh each moved drift_lost by at most 1.5%, four times the summed k-points by at most 3% (but one bare face's by 7%), and a deeper and finer relaxation by at most 6%. Cells 1.5 times as wide moved it by at most 3% for four rough faces and by +13% for an oxidised one, and raised four lone adsorbates' cross-sections by 0 to 23%. A smearing of 0.2 eV can itself change a face's reflections. Quantum wave packets, in tight-binding models fitted to DFT, were run on wide unrelaxed films 4 to 10 nm thick, with a lifetime of 15 fs. Their rise over the bulk's resistivity was the following multiple of this model's for the same finite film: 1.07 to 1.4 for rough Cu(111) and Cu(100), 1.4 to 1.6 for rough Rh(111), 1.6 to 2.4 for rough Mo(100), 0.8 to 0.9 for flat Cu(111), 1.2 to 1.3 for flat Rh(111), and 1.6 to 1.9 for flat Mo(100). On flat Cu(100) they gave a rise of 2 to 4%, where this model gives under 0.5%."], "members": [{"member": "Ru(0001)", "note": "The two samples have the same energy within 5 meV, and are probably one ordered structure, so their mean isn't one over disorder.", "r²SCAN": 4.9, "PBEsol": 4.95, "LAK": 4.85}, {"member": "Ru(10-10), ending in Ru that lies 0.78 Å above the next layer", "r²SCAN": 5.63, "PBEsol": 5.63, "LAK": 5.63}, {"member": "Ru(11-20)", "note": "Its two samples' drift_lost differs by 0.06.", "r²SCAN": 5.59, "PBEsol": 5.48, "LAK": 5.7}], "agreement": {"margin": 0.3, "all methods": {"on_each_member's_sign": {"agree": 3, "disagree": 0}, "on_each_pair's_order": {"agree": 2, "disagree": 0, "too_close_to_tell": 1}}, "PBEsol against r²SCAN": {"on_each_member's_sign": {"agree": 3, "disagree": 0}, "on_each_pair's_order": {"agree": 2, "disagree": 0, "too_close_to_tell": 1}, "mean_difference": -0.02, "mean_absolute_difference_as_percent_of_the_mean_size": 1.0, "mean_absolute_difference_in_changes_between_members_as_percent_of_their_mean_size": 21.9}, "LAK against r²SCAN": {"on_each_member's_sign": {"agree": 3, "disagree": 0}, "on_each_pair's_order": {"agree": 2, "disagree": 0, "too_close_to_tell": 1}, "mean_difference": 0.02, "mean_absolute_difference_as_percent_of_the_mean_size": 1.0, "mean_absolute_difference_in_changes_between_members_as_percent_of_their_mean_size": 21.9}}}]}